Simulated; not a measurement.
{"formula": "K4IBr3", "space_group": "Pm-3m", "property": "relaxed structure and formation energy", "method": {"name": "r²SCAN+rVV10", "program": "dft"}, "notes": ["A learned potential took the relaxation's first steps, and DFT finished it. No distortion of lower symmetry was looked for, except any that an order of spins or orbitals brings, so the crystal may be unstable against one.", "The values with spin–orbit coupling rest on a further run, with no atom moved. All the others leave it out.", "The hull is built from a list of measured and predicted phases of these elements, in the same method. Most of those were relaxed by a learned potential and then loosely by DFT, which in a few left the potential's cell as it was.", "A label such as K1 counts that element's sites, in the structure's order.", "The formation energy is relative to bcc K, solid I₂ and solid Br₂.", "The gap of a halide in r²SCAN+rVV10 is typically 25 to 35% too narrow, by our tests.", "With spin–orbit coupling a gap in r²SCAN+rVV10 is usually too narrow, so it needn't be nearer the real one than the gap without."], "values": {"formation_energy_eV_per_atom": -1.892, "energy_above_hull_meV_per_atom": 16, "cohesive_energy_eV_per_atom": 3.09, "band_gap_eV": 4.84, "gap_is_direct": true, "least_direct_gap_eV": 4.84, "density_g_per_cm3": 2.92, "volume_Å3_per_atom": 37.22, "magnetic_order": "none", "formation_energy_with_spin_orbit_eV_per_atom": -1.886, "band_gap_with_spin_orbit_eV": 4.59, "least_direct_gap_with_spin_orbit_eV": 4.59, "dimensions_of_bonding": 3, "is_polar": false, "nearest_neighbours_Å": {"K–Br": 3.34, "K–I": 3.34}, "neighbours": {"K1": "6 Br at 3.34 Å [KBr₆ octahedron]", "K2": "2 I at 3.34 Å and 4 Br at 3.34 Å [KI₂Br₄ octahedron]", "I": "6 K at 3.34 Å", "Br": "6 K at 3.34 Å"}, "lowest_mixture_of_other_formulas": [{"formula": "KBr", "space_group": "Fm-3m", "share_of_atoms": 0.75, "formation_energy_eV_per_atom": -1.979, "structure_is_from": "the Materials Project"}, {"formula": "KI", "space_group": "Fm-3m", "share_of_atoms": 0.25, "formation_energy_eV_per_atom": -1.693, "structure_is_from": "the Materials Project"}], "energy_above_that_mixture_meV_per_atom": 16}, "structure": {"cell": {"a": 6.678}, "sites": [["K", "1a", 0, 0, 0], ["K", "3c", 0, 0.5, 0.5], ["I", "1b", 0.5, 0.5, 0.5], ["Br", "3d", 0.5, 0, 0]], "relaxed_in": "r²SCAN+rVV10", "before_relaxation": {"source": "a calculated one from the Open Quantum Materials Database", "space_group": "Pm", "cell": {"a": 6.821, "b": 6.82, "c": 6.821, "beta": 90}, "sites": [["K", "1a", 0, 0, 0], ["K", "1a", 0.4895, 0, 0.5], ["K", "1b", 0.4999, 0.5, 0.0143], ["K", "1b", 0.9898, 0.5, 0.5138], ["I", "1a", 0.5002, 0, 0.9997], ["Br", "1a", 0.9899, 0, 0.5002], ["Br", "1b", 0.4899, 0.5, 0.5136], ["Br", "1b", 0.9999, 0.5, 0.0136]]}}, "notes_on_the_results": {"notes": ["The crystal's relaxation began in space group Pm with 8 atoms in the primitive cell, and ended within 0.03 Å of the higher symmetry of space group Pm-3m.", "Another structure of this formula, one from Alexandria in space group Cmmm, lies 8 meV per atom below the crystal. That structure has a formation energy of −1.899 eV per atom and 37.5 Å³ per atom, and is listed with 8 atoms in its primitive cell. On its own mesh of k-points, that structure's gap is 4.5 eV in r²SCAN+rVV10.", "No moments survive from a start with parallel spins.", "The band gap is direct, at Γ."], "on_the_method": {"known_error": "On compounds with a large volume per atom in our tests, it missed measured formation enthalpies by 0.06 eV per atom and volumes by 1.7% on average. Its competing phases and elements may have used any of our builds. Put on one zero, their energies agreed within 0.13 meV per atom in nine of ten, but about one magnetic run in fifty ended in another state."}}, "run_times": {"relaxation_and_ground_state": ["The learned potential PET-MAD, first guess at the structure, which DFT may not use (8 atoms): 9 s on 4 vCPUs (AMD EPYC).", "r²SCAN+rVV10 single point, 2 runs (8 atoms): 11 s (3×3×3 k-mesh) and 26 s (36 k-points, spin-polarised) on 4 vCPUs (Intel Xeon).", "r²SCAN+rVV10 relaxation, 2 runs (8 atoms): 9 s (36 k-points, 5 steps) and 10 s (128 k-points, 2 steps) on 16 vCPUs (Intel Xeon).", "r²SCAN+rVV10 single point with band energies (8 atoms, 36 k-points, bands at 84 k-points): 14 s on 16 vCPUs (Intel Xeon).", "r²SCAN+rVV10 single point with band energies (8 atoms, 36 k-points, bands at 5 k-points): 12 s on 4 vCPUs (Intel Xeon).", "r²SCAN+rVV10+SOC single point with band energies, 2 runs (8 atoms, 3×3×3 k-mesh): 9 s (with a search for the band edges over many further k-points) and 16 s (bands at 11 k-points) on 16 vCPUs (Intel Xeon).", "Together these used 19 vCPU-minutes."]}}